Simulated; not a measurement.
{"film": "amorphous In–Ga–Zn oxide (In:Ga:Zn = 4:1:1)", "defect": "one added O", "series": "Added O atoms in amorphous In–Ga–Zn oxide (In:Ga:Zn = 4:1:1), from site to site", "method": "Plane-wave PAW DFT in our DFT code, at the one k-point (¼, ¼, ¼) and at the film's own fixed lattice. r²SCAN found the structures, with the middle of a smooth cutoff at 330 eV in the searches and then at 540 eV. HSE06, DD-PBE0 and HISS are single points at those structures, at 510 eV. DD-PBE0 has 1/ε∞ = 0.257 of exact exchange, by the film's calculated ε∞, and HISS is a double range-separated hybrid. An even number of electrons was relaxed without spin, and then tested for a lower magnetic state in r²SCAN, but in the hybrids only at a peroxide's saddles with a narrow gap. \"HSE06, relaxed\" is no single point, but has each structure converged again in HSE06. At each charge DFT relaxed starting structures about the site. Where a first round of those gave a form of the wanted sort, with an even number of electrons, a learned potential proposed more. The lowest form of that sort was taken, which needn't be the lowest in the cell. Where hops were searched, it then settled, step by step, into any lower minimum that it reaches with its charge kept, either over less than 0.2 eV or, if that minimum is no hop away, by a way no higher than its lowest hop. The film wasn't annealed about it. At −2 the added O is an oxide ion like the rest, and is taken to be the one that is left over when all O are matched to the perfect film's sites by the least movement. At 0 two O are bonded, as a peroxide. The first starts lay within about 3.5 Å of the chosen O, and were followed wherever they relaxed to. The charge −1, which has one hole within 4.2 Å of the added O, was searched from their forms. A single hole counts as trapped if two atoms have at least 0.45 of its spin in r²SCAN, by Hirshfeld's moments. r²SCAN tends to spread a hole, and to distort the film too little about it. It may find none where a hybrid would, and the hybrids' single points may bind one too weakly. That, or a missed form, would make the correlation energy U too low. So a hole was also relaxed in HSE06 directly, with the metals pushed back from one O near the defect, and the spin set there. It began from r²SCAN's lowest minimum, or from the form with no hole, and r²SCAN's starts may include its result. In \"HSE06, relaxed\", levels and comparisons between sites take the lower of the two forms, unless that hole went over 4.2 Å away. Where it's over 0.1 eV the lower, those comparisons leave out the other methods' values that involve this charge, as a film's means always do. They leave out those values in every method where HSE06's hole didn't stay at the defect, and r²SCAN's lies over 0.2 eV above one that spread or went elsewhere. A formation energy has the Fermi level at the same method's conduction edge, counts O from ½O₂ at rest, and has Kumagai and Oba's correction for a charge's images. A level (q/q′) is the Fermi level at which those charges' lowest forms tie. Unless they say otherwise, levels are counted from the same method's conduction edge in the perfect cell, with its atoms at rest, so a positive one is in the band. The valence edge is that cell's highest filled level, and a level under it means that the holes would rather be in the band. Two charges' forms may lie at different places, and what is calculated from both then includes the energy of that move. The edges are from a 2×2×2 mesh through Γ. Electrons that spread over more than a quarter of the atoms are the band's, and give no value. Atoms' charges and spins, lengths and harmonic wavenumbers are r²SCAN's, the last with all but the defect's own atoms held. A free energy adds the ideal gases, those atoms' modes and an O₂'s spin states, less the chosen O's three modes for each O of the film that those atoms include or replace, and no other change in the film's vibrations or edges. To see whether the glass itself had relaxed, each of r²SCAN's forms was undone and relaxed, which can miss a gain. A form one hop away wasn't, and may include one. It's the end of a hop that was recorded, and others may end lower. In, Ga and Zn count as bonded to O, F or N within 2.65, 2.35 and 2.5 Å, and to Cl within 0.35 more. Two anions are bonded within 2.1 Å, or 2.3 with Cl. A metal's count of O leaves out an added O₂. Its bond to O is broken or made if it passes that length by 0.15 Å on both sides. Coordinates are in Å from the middle of the defect's anions, or from the O that has most of a lone hole, as are a form's distances to the chosen site and to other forms. The film's change leaves out any atom that is added or taken out, with its bonds.", "film's_making": "The film is modelled by 7 cubic, periodic and stoichiometric cells of 174 atoms, with no surface and no hydrogen of their own. A learned potential cooled each from a melt, at 10 K/ps from 1,900 to 700 K, at no pressure. 1 more of this film's cells was dropped for beginning to crystallise. r²SCAN relaxed the cells to zero pressure, though a cube keeps a shear stress of about 1 GPa, and aged them: it put a vacancy (neutral, and +2) or a proton at each O, or a hydride beside each metal atom, relaxed, undid that and relaxed again, and kept any form that was over 0.04 eV lower with no O–O or metal–metal bond. A wider search can still find lower ones. A sputtered or ALD film isn't made so, and its structure may differ.", "known_errors": "At 30 sites of ten such defects in three compositions, r²SCAN's search was repeated with up to twice the starts and other random shakes. Of their 55 forms, 51 kept their energy within 0.05 eV. The other four differed by 0.3 to 0.5 eV (20 to 35% of r²SCAN's mean gap), two each way, so a search can miss a lower form. In cells four times as large, relaxed again in r²SCAN at the lower cutoff and with no new search, 55 formation energies moved by 0.13 eV, and 39 levels by 0.12 (root mean squares; both about 9% of that gap). Those of charged added O, of two holes and of two trapped electrons moved by up to 0.5. At the same structures, 16 r²SCAN levels differed in VASP by 0.04 eV, and 47 formation energies by 0.08 (root mean squares; 3 and 6% of that gap). From each method's conduction edge, 27 two-electron levels of added O, and of N, F or Cl in an O's place, lay on average 0.60 eV higher in r²SCAN than in the RPA with G₀W₀'s edge, and 0.42 higher in HSE06 (20 and 14% of G₀W₀'s gap). DD-PBE0's and HISS's differed from the RPA's by 2 and 4% of it (root mean squares).", "lab_check": "No energy or level of this defect in an amorphous film was compared with a measurement, so those and their trends with composition are unchecked. We found no sound measured energy of a peroxide of In, Ga or Zn. In crystals, the enthalpies of making Li₂O₂, SrO₂ and BaO₂ from their metals' oxides and O₂ were compared with measured ones, at 298 K and with r²SCAN's harmonic modes. HSE06's were too high by 0.29 eV for each added O (a root mean square; 49% of their size), which misses our bar of 0.2 eV, DD-PBE0's by 49%, HISS's by 41% and r²SCAN's by 27%. HSE06's changes between metals were off by 17% of the measured changes, within our bar of 50%. HSE06's gap of amorphous InGaZnO₄ is 21% under measured ones, and DD-PBE0's and HISS's are 8 to 9% over.", "cell": {"atoms": "In48 Ga12 Zn12 O102", "side_Å": 13.23, "film's_density_g/cm³": 6.37}, "site": "cell 2, site 136, an O that was chosen at random, apart from its cell's others", "cell's_gap_eV": {"r²SCAN": 1.15, "HSE06": 2.21, "DD-PBE0": 2.96, "HISS": 3.09, "HSE06, relaxed": 2.27}, "calculated_static_permittivity_in_the_correction": 14.0, "charges": [{"charge": "0", "starting_structures": "42", "it_is": "a peroxide ion", "bonds": ["O–O at 1.515 Å"], "its_anions": [{"atom": "O", "its_metals_(and_how_many_O_each_has)": "In at 2.21 Å (6 O), In at 2.24 Å (6 O)", "Bader_charge_e": -0.68}, {"atom": "O", "its_metals_(and_how_many_O_each_has)": "In at 2.16 Å (6 O), In at 2.19 Å (6 O), In at 2.36 Å (6 O)", "Bader_charge_e": -0.77}], "from_the_chosen_site_Å": 0.42, "film's_change": {"furthest_move": "O by 0.47 Å", "bonds_broken": "1 In–O"}, "atoms_within_3.5_Å_xyz": "O -0.52 -0.20 0.52; O 0.52 0.20 -0.52; In -0.80 -1.25 -1.42; In 0.70 -0.09 2.40; In 1.11 2.30 -0.28; O -0.70 2.45 0.69; O 1.70 -1.66 1.24; O 2.14 1.14 1.34; In 2.79 -0.34 -0.18; O -2.14 0.34 -1.82; In -2.32 1.77 -0.38; O 0.52 -0.68 -3.15; O 2.53 1.23 -1.67; O 0.31 -3.01 -1.31; O -2.48 -2.12 0.95", "its_own_atoms'_wavenumbers_cm⁻¹": [838, 496, 412, 356, 272, 229], "formation_energy_eV": {"r²SCAN": 0.68, "HSE06": 0.81, "DD-PBE0": 0.8, "HISS": 0.64, "HSE06, relaxed": 0.81}, "to_add_for_a_free_energy_eV": {"against": "0.2 bar of O₂"}}, {"charge": "−1", "starting_structures": "8, of which 7 spread the hole over many atoms", "its_anions": [{"atom": "O", "its_metals_(and_how_many_O_each_has)": "In at 2.24 Å (6 O), In at 2.35 Å (6 O), In at 2.45 Å (5 O)", "Bader_charge_e": -0.88, "spin": 0.71}], "atoms_with_at_least_0.1_of_the_hole's_spin": [{"atom": "O", "its_metals_(and_how_many_O_each_has)": "In at 2.24 Å (6 O), In at 2.35 Å (6 O), In at 2.45 Å (5 O)", "Bader_charge_e": -0.88, "spin": 0.71, "is_the_defect's_own_atom": true}, {"atom": "O", "its_metals_(and_how_many_O_each_has)": "In at 2.20 Å (5 O), In at 2.24 Å (5 O), In at 2.24 Å (6 O), In at 2.25 Å (6 O)", "Bader_charge_e": -1.23, "spin": 0.14, "from_the_first_Å": 2.45, "is_the_defect's_own_atom": false}, {"atom": "O", "its_metals_(and_how_many_O_each_has)": "Ga at 1.83 Å (4 O), In at 2.07 Å (5 O), In at 2.09 Å (6 O)", "Bader_charge_e": -1.25, "spin": 0.1, "from_the_first_Å": 2.49, "is_the_defect's_own_atom": false}], "from_the_chosen_site_Å": 2.07, "film's_change": {"furthest_move": "O by 0.96 Å", "move_over_0.5_Å": "4 O and 2 In", "bonds_broken": "6 In–O and 1 Zn–O", "bonds_made": "4 In–O"}, "atoms_within_3.5_Å_xyz": "O 0.00 0.00 0.00; In 0.35 -1.30 -1.79; In 1.96 -0.07 1.29; In -1.04 1.73 -1.39; O -1.09 -2.17 -0.30; O 0.66 2.37 -0.38; Zn -0.62 0.34 2.61; O 1.93 0.08 -2.03; O 0.70 -1.29 2.53; In -2.81 -0.82 0.13; O -2.74 1.19 -0.37; O 1.05 1.34 2.54; O -0.59 0.41 -2.98; O -2.16 -0.95 2.11; In -0.64 -2.64 1.80; O 2.84 -1.68 0.11", "formation_energy_eV": {"r²SCAN": 0.28, "HSE06": 0.57, "DD-PBE0": 0.22, "HISS": 0.05, "HSE06, relaxed": 0.54}, "of_which_the_images'_correction_in_r²SCAN_eV": 0.07, "the_hole_as_it_relaxed_in_HSE06_directly,_with_that_method's_lengths_and_spins": {"its_anions": [{"atom": "O", "its_metals_(and_how_many_O_each_has)": "In at 2.25 Å (6 O), In at 2.34 Å (6 O), In at 2.52 Å (5 O)", "spin": 0.79}], "atoms_with_at_least_0.1_of_the_hole's_spin": [{"atom": "O", "its_metals_(and_how_many_O_each_has)": "In at 2.25 Å (6 O), In at 2.34 Å (6 O), In at 2.52 Å (5 O)", "spin": 0.79, "is_the_defect's_own_atom": true}, {"atom": "O", "its_metals_(and_how_many_O_each_has)": "In at 2.19 Å (5 O), In at 2.22 Å (6 O), In at 2.23 Å (5 O), In at 2.24 Å (6 O)", "spin": 0.1, "from_the_first_Å": 2.47, "is_the_defect's_own_atom": false}], "from_the_chosen_site_Å": 2.03, "from_the_other_charges'_forms_Å": {"0": 1.7, "−2": 7.3}, "film's_change": {"furthest_move": "O by 0.93 Å", "move_over_0.5_Å": "3 O and 3 In", "bonds_broken": "6 In–O and 1 Zn–O", "bonds_made": "4 In–O"}, "formation_energy_eV": {"HSE06, relaxed": 0.54}}}, {"charge": "−2", "starting_structures": "39", "it_is": "an oxide ion", "its_anions": [{"atom": "O", "its_metals_(and_how_many_O_each_has)": "Ga at 1.86 Å (4 O), In at 2.09 Å (6 O), In at 2.10 Å (5 O)", "Bader_charge_e": -1.31}], "from_the_chosen_site_Å": 6.31, "film's_change": {"furthest_move": "O by 1.08 Å", "move_over_0.5_Å": "3 O and 1 Zn", "bonds_broken": "3 In–O and 2 Ga–O", "bonds_made": "2 In–O and 1 Zn–O"}, "atoms_within_3.5_Å_xyz": "O 0.00 0.00 0.00; Ga 1.74 0.60 -0.27; In -1.46 1.45 0.40; In -0.84 -1.87 -0.48; O 1.82 -0.10 -1.99; O -2.50 -0.39 1.06; O 2.41 0.20 1.42; O -1.74 -0.69 -2.16; O -0.46 2.40 -1.51; O 0.02 2.53 1.45; In -0.10 0.64 -2.85; O -0.35 -2.49 1.64; O 2.19 2.36 -0.48; In 1.37 1.31 2.84; O 0.55 -3.00 -1.58", "its_own_atoms'_wavenumbers_cm⁻¹": [631, 527, 249], "formation_energy_eV": {"r²SCAN": -0.45, "HSE06": -0.47, "DD-PBE0": -1.15, "HISS": -1.4, "HSE06, relaxed": -0.55}, "of_which_the_images'_correction_in_r²SCAN_eV": 0.36, "to_add_for_a_free_energy_eV": {"against": "0.2 bar of O₂", "100 °C": 0.39}}], "between_the_charges'_forms_in_r²SCAN_Å": {"0 and −1": 1.7, "0 and −2": 6.6, "−1 and −2": 7.4}, "levels_from_the_conduction_edge_eV": {"(0/−2)": {"r²SCAN": -0.56, "HSE06": -0.64, "DD-PBE0": -0.98, "HISS": -1.02, "HSE06, relaxed": -0.68}, "(0/−1)": {"r²SCAN": -0.4, "HSE06": -0.25, "DD-PBE0": -0.58, "HISS": -0.59, "HSE06, relaxed": -0.27}, "(−1/−2)": {"r²SCAN": -0.72, "HSE06": -1.04, "DD-PBE0": -1.37, "HISS": -1.45, "HSE06, relaxed": -1.09}}, "those_levels_over_the_valence_edge_eV": {"(0/−2)": {"r²SCAN": 0.59, "HSE06": 1.56, "DD-PBE0": 1.99, "HISS": 2.08, "HSE06, relaxed": 1.58}, "(0/−1)": {"r²SCAN": 0.75, "HSE06": 1.96, "DD-PBE0": 2.38, "HISS": 2.51, "HSE06, relaxed": 1.99}, "(−1/−2)": {"r²SCAN": 0.43, "HSE06": 1.16, "DD-PBE0": 1.59, "HISS": 1.65, "HSE06, relaxed": 1.17}}, "correlation_energy_U,_the_second_electron's_level_less_the_first's_eV": {"r²SCAN": -0.32, "HSE06": -0.8, "DD-PBE0": -0.8, "HISS": -0.86, "HSE06, relaxed": -0.82}, "stablest_of_these_charges_at_the_conduction_edge,_before_any_hop": {"r²SCAN": "−2", "HSE06": "−2", "DD-PBE0": "−2", "HISS": "−2", "HSE06, relaxed": "−2"}, "those_methods_agree_on_it": true, "notes": ["At charge −1, the film doesn't go back once the defect is undone, but in r²SCAN stays 0.09 eV over where it began."], "note_on_the_runs": "A run of rough relaxations has up to four, with the time of all and the steps of the longest.", "run_times": ["rough r²SCAN relaxations of a search, in our DFT code, 34 runs (174 to 175 atoms): 266 to 1,210 s each on 4 vCPUs (AMD EPYC, Intel Xeon).", "relaxations with a learned potential, and not DFT, 2 runs (175 atoms): 7 to 9 s each on one shared H100.", "r²SCAN relaxation and single point, in our DFT code, 7 runs (174 to 175 atoms): 250 to 1,052 s each on 8 vCPUs (AMD EPYC, Intel Xeon).", "single points in HSE06, DD-PBE0, HISS, with the search for lower states, in our DFT code, 3 runs (175 atoms): 49 to 112 s each on one H100.", "HSE06 relaxation and single point, in our DFT code, 3 runs (175 atoms): 25 to 59 s each on one H100.", "r²SCAN force constants by finite differences, in our DFT code, 3 runs (174 to 175 atoms): 291 to 671 s each on 8 vCPUs (AMD EPYC, Intel Xeon).", "HSE06 relaxation and single point, in our DFT code (175 atoms): 2,860 s on 16 vCPUs (Intel Xeon).", "the molecule O₂ in each method, in our DFT code (2 atoms): 58 s on one H200.", "rough r²SCAN relaxations of a search, in our DFT code (174 atoms): 57 s on 8 vCPUs (AMD EPYC).", "single points in HSE06, DD-PBE0, HISS, with the search for lower states, in our DFT code (174 atoms): 53 s on one H200.", "HSE06 relaxation and single point, in our DFT code (174 atoms): 22 s on one H200.", "single points in r²SCAN, HSE06, DD-PBE0, HISS, with the search for lower states, in our DFT code (174 atoms): 131 s on one H200.", "single points in HSE06, with the search for lower states, in our DFT code (174 atoms): 41 s on one H200."]}